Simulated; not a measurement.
{"formula": "Ba2CuAsP", "space_group": "Cmc2_1", "property": "electric field gradients and quadrupole couplings", "method": {"name": "r²SCAN+rVV10", "program": "dft", "known_error": "In our tests on 74 crystals, 83 quadrupole couplings of various elements lay typically 10% from the measured ones, and within 25% four times in five, though small ones can be far off."}, "notes": ["The gradients are for atoms at rest. Vzz is the tensor's principal value of largest size. A coupling is the size of eQVzz/h, for the isotope's tabulated quadrupole moment Q (Stone, IAEA, INDC(NDS)-0833, 2021). A site's number counts its element's sites in the structure's order."], "caution": "Some of these results are doubtful; see the notes after them.", "structure": {"cell": {"a": 4.093, "b": 17.841, "c": 7.988}, "sites": [["Ba", "4a", 0, 0.0204, 0], ["Ba", "4a", 0, 0.2503, 0.3946], ["Cu", "4a", 0, 0.3754, 0.0807], ["As", "4a", 0, 0.3939, 0.7845], ["P", "4a", 0, 0.1397, 0.7054]], "relaxed_in": "r²SCAN+rVV10", "starting_structure": "a calculated one from the Open Quantum Materials Database"}, "values": {"sites": {"Ba1": {"Vzz_1e21_V_per_m2": 10.6, "asymmetry": 0.9, "isotope": "137Ba", "quadrupole_coupling_size_MHz": 60.4, "highest_NQR_line_MHz": 34.1}, "Ba2": {"Vzz_1e21_V_per_m2": -15.9, "asymmetry": 0.39, "isotope": "137Ba", "quadrupole_coupling_size_MHz": 90.6, "highest_NQR_line_MHz": 46.4}, "Cu": {"Vzz_1e21_V_per_m2": 6.29, "asymmetry": 0.31, "Vzz_axis": "at 87° to its shortest bond (to P)", "isotope": "63Cu", "quadrupole_coupling_size_MHz": 33.5, "highest_NQR_line_MHz": 17.0}, "As": {"Vzz_1e21_V_per_m2": 12.4, "asymmetry": 0.62, "isotope": "75As", "quadrupole_coupling_size_MHz": 93.5, "highest_NQR_line_MHz": 49.7}, "P": {"Vzz_1e21_V_per_m2": 3.16, "asymmetry": 0.9}}}, "ground_state": {"method": "r²SCAN+rVV10", "program": "dft", "energy_above_hull_meV_per_atom": 112, "magnetic_order": "none"}, "notes_on_the_results": {"notes": ["By Löwdin's projections, Cu's d orbitals hold 9.67 electrons, and dxy + dx²−y² − (dxz + dyz)/2 − dz² is −0.12, with z along the axis of Vzz. These counts move charge from anions to cations, so they compare only between sites with like neighbours, and to about 0.03 electron. A positive imbalance makes Vzz more positive, but uneven p orbitals, which aren't counted, often outweigh it.", "At Ba1, Ba2, As and P, a coarser mesh of k-points may change the gradient by up to a quarter, or by 0.04 × 10²¹ V/m² where it is small.", "Where the asymmetry is near 1, Vzz's sign and axis say little.", "The remaining notes are on the crystal's structure and ground state.", "The crystal's relaxation moved far from the starting structure."]}, "run_times": {"this_property": ["r²SCAN+rVV10 single point with electric field gradients, 2 runs (10 atoms): 62 s (640 k-points) and 2.2 min (1,440 k-points) on 16 vCPUs (Intel Xeon).", "r²SCAN+rVV10 single point (10 atoms, 360 k-points): 43 s on 16 vCPUs (Intel Xeon).", "Together these used 64 vCPU-minutes."]}}